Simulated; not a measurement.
{"formula": "Ca2CoIr3", "space_group": "R-3m", "property": "optical response and colour of a metal", "method": {"name": "r²SCAN", "program": "dft", "known_error": "In our tests on 21 metals, its reflectance near 633 nm missed the measured one by 4 percentage points in the median, but by 19 to 28 in copper, TiN and AuAl₂, and in an earlier test by 38 in VN."}, "notes": ["The spectrum is that of independent particles, without local fields or spin–orbit coupling. The free electrons' damping isn't calculated, but taken as 0.1 eV. The transitions between bands are smeared by 0.1 eV, and their lifetimes, which would smooth peaks and dips, are left out.", "A reflectance is a flat surface's at normal incidence, and the colour is that of its mirror reflection in daylight. They and ε are means over polarisations. The film is free-standing and has that mean ε, and the sunlight is AM1.5G. The sphere is far smaller than the wavelength, and a value for a range is a mean over photon energy.", "These are the figures of the magnetic order that is given, and can change much with that order. The plasma energy and colour can be far off if the moments are false.", "The lowest plasmon is taken as the first energy at which ε₁ rises through zero with an ε₂ under 2, or under 5 if that zero is sharp.", "The remaining notes are on the crystal's structure and ground state.", "r²SCAN puts the magnetic metals Cr, Fe and Co too low in energy beside many of their compounds, so one that has been made can seem unstable, most of all where that element is among its competing phases.", "r²SCAN can give a metal moments that are too large, or that the real one lacks, and can choose the wrong order."], "values": {"unscreened_plasma_energy_of_free_electrons_eV": 4.04, "least_unscreened_plasma_energy_over_polarisations_eV": 3.39, "polarisation_of_plasmon_and_onset": "across c", "lowest_plasmon_eV": null, "interband_onset_eV": null, "reflectance_percent": {"450 nm": 64, "550 nm": 66, "633 nm": 65, "650 nm": 66}, "permittivity_at_633_nm": {"ε1": -8.9, "ε2": 26}, "interband_ε2": {"0.5 eV": 62, "0.75 eV": 54, "1 eV": 44, "1.25 eV": 48, "1.5 eV": 47, "2 eV": 26, "3 eV": 11, "5 eV": 6.1}, "plasmonic_quality_−ε1/ε2_at_633_nm": 0.34, "colour_CIELAB": {"L*": 85, "a*": -2, "b*": 1, "C*": 2}, "sunlight_absorbed_by_an_opaque_piece_percent": 34, "daylight_through_a_10_nm_film_percent": 17, "width_of_hyperbolic_range_eV": 0.0, "absorption_of_a_small_sphere_in_water_um2_per_um3": {"400 to 700 nm": 14, "700 to 1350 nm": 3.1}, "mean_interband_ε2_from_800_to_2500_nm": 50}, "structure": {"cell": {"a": 5.343, "c": 12.512}, "sites": [["Ca", "6c", 0, 0, 0.3757], ["Co", "3a", 0, 0, 0], ["Ir", "9d", 0.5, 0, 0.5]], "relaxed_in": "r²SCAN", "starting_structure": "a calculated one from the Alexandria database"}, "ground_state": {"method": "r²SCAN", "program": "dft", "energy_above_hull_meV_per_atom": 23, "magnetic_order": "ferromagnetic"}, "notes_on_the_results": {"notes": ["The free electrons' plasma energy is 4.04 eV (4.3 across c and 3.4 along c). The plasmon is given for light polarised across c, where the crystal conducts best. That polarisation's ε₁ first rises through zero at 1.05 eV, but with an ε₂ of 53 that is too damped to count as a plasmon. That polarisation has no plasmon up to 24 eV.", "For light polarised across c, the ε₂ of the transitions between bands is already over 1 at 0.3 eV, the lowest energy that is looked at, so no onset is given.", "At 633 nm, by axis, ε is −15 + 26i across c and 2.3 + 27i along c. Depending on the polarisation, it reflects 70% across c and 57% along c, a contrast of 12 points by the unrounded values.", "The absorption of a small sphere of it in water has no strong, clear peak between 0.5 and 5 eV, but rises to 85 μm² per μm³ by 5 eV. The sphere's plasmon needs ε₁ near −3.5 and a small ε₂.", "From 1.30 eV to 2.05 eV, ε₁ is negative for one polarisation and positive for another, and that is the widest of several such stretches. But to count as hyperbolic it has to be larger in size than ε₂ in both, and no such range is 0.05 eV wide. Within that stretch it comes nearest at 1.43 eV, where ε is −7.8 + 56i across c and 5.3 + 37i along c."]}, "run_times": {"this_property": ["r²SCAN single point with independent-particle optics (6 atoms, 1,024 k-points, 108 bands, k·p interpolation between the k-points, spin-polarised): 2.9 min on 4 vCPUs (AMD EPYC)."]}}